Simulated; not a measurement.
{"material": "Au₇In₃ with Pd on 8 of 42 Au sites and Al on 7 of 18 In sites", "family": "alloyed compounds of solder joints and wire bonds", "design": {"compound": "Au7In3", "pad_additive": "Pd", "pad_percent": 20, "solder_additive": "Al", "solder_percent": 40}, "formula": "Au34Pd8In11Al7", "started_from": "a measured structure of the plain compound (Journal of the Less Common Metals, 1975; Crystallography Open Database 1510587)", "space_group_of_that_start": "P-3", "method": "r²SCAN, at 0 K, with the cell and atoms relaxed and without spin–orbit coupling", "check_against_measurements": {"summary": "For plain compounds the change of volume passed its check against diffraction, where differences between two missed by 1.6 percentage points (root mean square, 106 crystals), or 2.1 for those of Fe and Co (19). So did an additive's effect on it in alloys without Fe or Co, missing by 0.8 in 10 series. The heat was compared with calorimetry on 52 crystals, and on 11 additions, whose effects it missed by 3.7 kJ for each mole of atoms, against a bar of 2.5, and the energy above rivals is unchecked.", "properties": {"change of volume": {"bar": "missed, with an error in an additive's effect of 1.01 percentage points in alloys with Fe or Co, the only ones that missed, against a bar of 1 and 1.7 for predicting no change", "least_change_taken_as_resolved": "2.2 percentage points"}, "heat of reaction": {"bar": "missed, with an error in a change of 11 kJ for each mole of atoms, against a bar of 8 and 27 for predicting no change", "least_change_taken_as_resolved": "11.1 kJ/mol of atoms"}}}, "warnings": "The compound is in the lowest of the ordered structures that were tried, which isn't always the one that is known, and it may form only when hot or under pressure. Most measured compounds of Cu, Ni, Fe and Co give out more heat than is calculated, so a positive heat needn't mean that one doesn't form. The rivals are the elements and a list of binary compounds, calculated in the same way, with no solid solutions or ternary compounds. Phonons aren't tested.", "volume_change_on_forming_from_the_solid_elements_percent": -3.81, "heat_of_formation_kJ_per_mole_of_atoms": -29.8, "energy_above_its_rivals_kJ_per_mole_of_atoms": 2.34, "rivals_lowest_mixture_by_shares_of_the_atoms": {"Au10In3": 0.602, "Au7In3": 0.148, "Pd2Al": 0.05, "PdAl": 0.2}, "largest_move_of_an_atom_on_relaxing_angstrom": 0.78, "largest_strain_of_the_cells_shape_percent": 2.1, "passes_the_test_of_stability": false, "test_of_stability": "On relaxing, no atom moves by over 0.6 Å and the cell's shape strains by at most 12%. The crystal also lies at most 5 kJ for each mole of atoms above its rivals, or, if the compound without additives already lies above its own rivals, at most 5 kJ more than that.", "volume_cubic_angstrom_per_atom": 17.892, "density_g_per_cm3": 13.922, "structure_before_relaxing": {"cell_angstrom": [[8.463, 0.0, 0.0], [0.0, 12.149, 0.0], [0.0, -6.0745, 10.5213]], "symbols": ["Au", "Au", "Au", "Au", "Au", "Au", "Au", "Au", "Au", "Au", "Au", "Pd", "Pd", "Au", "Au", "Au", "Au", "Au", "Pd", "Pd", "Pd", "Au", "Au", "Pd", "Au", "Au", "Au", "Au", "Au", "Au", "Au", "Au", "Pd", "Au", "Au", "Pd", "Au", "Au", "Au", "Au", "Au", "Au", "In", "In", "Al", "In", "Al", "In", "Al", "In", "Al", "In", "Al", "Al", "Al", "In", "In", "In", "In", "In"], "fractional_positions": [[0.0, 0.0, 0.0], [0.5, 0.0, 0.0], [0.175, 0.33333, 0.66667], [0.825, 0.66667, 0.33333], [0.688, 0.33333, 0.66667], [0.312, 0.66667, 0.33333], [0.425, 0.013, 0.233], [0.575, 0.987, 0.767], [0.425, 0.767, 0.78], [0.575, 0.233, 0.22], [0.425, 0.22, 0.987], [0.575, 0.78, 0.013], [0.083, 0.037, 0.244], [0.917, 0.963, 0.756], [0.083, 0.756, 0.793], [0.917, 0.244, 0.207], [0.083, 0.207, 0.963], [0.917, 0.793, 0.037], [0.629, 0.087, 0.445], [0.371, 0.913, 0.555], [0.629, 0.555, 0.642], [0.371, 0.445, 0.358], [0.629, 0.358, 0.913], [0.371, 0.642, 0.087], [0.294, 0.108, 0.471], [0.706, 0.892, 0.529], [0.294, 0.529, 0.637], [0.706, 0.471, 0.363], [0.294, 0.363, 0.892], [0.706, 0.637, 0.108], [0.126, 0.108, 0.686], [0.874, 0.892, 0.314], [0.126, 0.314, 0.422], [0.874, 0.686, 0.578], [0.126, 0.578, 0.892], [0.874, 0.422, 0.108], [0.794, 0.139, 0.704], [0.206, 0.861, 0.296], [0.794, 0.296, 0.435], [0.206, 0.704, 0.565], [0.794, 0.565, 0.861], [0.206, 0.435, 0.139], [0.754, 0.022, 0.186], [0.246, 0.978, 0.814], [0.754, 0.814, 0.836], [0.246, 0.186, 0.164], [0.754, 0.164, 0.978], [0.246, 0.836, 0.022], [0.956, 0.14, 0.498], [0.044, 0.86, 0.502], [0.956, 0.502, 0.642], [0.044, 0.498, 0.358], [0.956, 0.358, 0.86], [0.044, 0.642, 0.14], [0.457, 0.167, 0.694], [0.543, 0.833, 0.306], [0.457, 0.306, 0.473], [0.543, 0.694, 0.527], [0.457, 0.527, 0.833], [0.543, 0.473, 0.167]]}, "structure_after_relaxing": {"cell_angstrom": [[8.3866, -0.1184, 0.0759], [-0.1704, 12.1868, -0.0807], [0.1784, -6.163, 10.5471]], "symbols": ["Au", "Au", "Au", "Au", "Au", "Au", "Au", "Au", "Au", "Au", "Au", "Pd", "Pd", "Au", "Au", "Au", "Au", "Au", "Pd", "Pd", "Pd", "Au", "Au", "Pd", "Au", "Au", "Au", "Au", "Au", "Au", "Au", "Au", "Pd", "Au", "Au", "Pd", "Au", "Au", "Au", "Au", "Au", "Au", "In", "In", "Al", "In", "Al", "In", "Al", "In", "Al", "In", "Al", "Al", "Al", "In", "In", "In", "In", "In"], "fractional_positions": [[0.06713, -0.02033, -0.00305], [0.58118, -0.01224, -0.03436], [0.08202, 0.32894, 0.66851], [0.86557, 0.6774, 0.33036], [0.63814, 0.34023, 0.67422], [0.32799, 0.65748, 0.33933], [0.43045, 0.03479, 0.24474], [0.59381, 1.0437, 0.76456], [0.41329, 0.75838, 0.79631], [0.5869, 0.23807, 0.19986], [0.419, 0.21925, 0.98873], [0.58519, 0.79573, 0.02641], [0.08501, 0.0398, 0.24882], [0.87868, 0.95596, 0.80255], [0.04753, 0.72339, 0.79362], [0.92321, 0.23699, 0.19708], [0.06378, 0.19216, 0.96409], [0.9297, 0.7903, 0.04774], [0.62201, 0.09278, 0.45571], [0.36669, 0.91872, 0.55097], [0.62998, 0.55509, 0.63438], [0.37092, 0.44917, 0.37889], [0.67764, 0.33983, 0.90179], [0.36564, 0.64007, 0.09341], [0.24955, 0.09439, 0.47354], [0.70196, 0.89727, 0.51775], [0.26304, 0.5178, 0.64507], [0.70278, 0.49066, 0.36459], [0.3407, 0.34895, 0.85537], [0.71948, 0.63357, 0.09967], [0.15369, 0.12281, 0.71451], [0.86094, 0.90784, 0.31777], [0.10356, 0.31809, 0.42969], [0.86784, 0.69476, 0.58514], [0.12649, 0.55754, 0.90299], [0.87187, 0.424, 0.11388], [0.83684, 0.15164, 0.66556], [0.17345, 0.83259, 0.29719], [0.76476, 0.30542, 0.43424], [0.2074, 0.71451, 0.58187], [0.80824, 0.56295, 0.83824], [0.2087, 0.43613, 0.10687], [0.75878, 0.02387, 0.18375], [0.27574, 0.96914, 0.80415], [0.73283, 0.77096, 0.82375], [0.25471, 0.19488, 0.18079], [0.75323, 0.18478, 0.98559], [0.26441, 0.82911, 0.04627], [0.93904, 0.14916, 0.46257], [0.0337, 0.88497, 0.5375], [0.93415, 0.49138, 0.61454], [0.0503, 0.4936, 0.34892], [0.99079, 0.34774, 0.88624], [0.03838, 0.62247, 0.12911], [0.46205, 0.15203, 0.65864], [0.52155, 0.83837, 0.29616], [0.42981, 0.29372, 0.47747], [0.53746, 0.71522, 0.54851], [0.47003, 0.5567, 0.84848], [0.54022, 0.47529, 0.15897]]}, "additives_sites": "One ordered arrangement, the lowest that the learned potential PET-MAD found on relaxing candidates. It also gave the starting volume.", "run_times": ["search of arrangements with the learned potential PET-MAD (60 atoms): 1,769 s on 16 vCPUs (Intel Xeon).", "r²SCAN relaxation of the cell (60 atoms): 4,955 s on 16 vCPUs (Intel Xeon).", "r²SCAN relaxation of the cell, 4 runs (60 atoms): 4,405 to 5,084 s each on 60 vCPUs (Intel Xeon).", "r²SCAN bands in the DFT code (60 atoms): 413 s on 60 vCPUs (Intel Xeon)."]}